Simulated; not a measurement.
{"formula": "TbAgTe2", "space_group": "P-42_1m", "property": "orbital make-up of the electronic states", "method": {"name": "r²SCAN+rVV10, with Löwdin's projections of the states", "program": "our DFT code", "known_error": "In our tests on 61 crystals, our DFT code and VASP agreed within 0.05 eV on a centre and 1 point on a share nine times in ten, but another choice of orbitals often changes a share by 10 to 60% of itself, and typically moves a centre by 0.1 eV, or by 0.3 for an early metal's d and 0.7 for a metal's p."}, "notes": ["Our DFT code projects the states on free atoms' orbitals, made orthogonal by Löwdin's method, and our own script averages over energy, so counts and shares are approximate.", "A shell's centre is the mean energy of the middle 80% of its filled states, over all its element's atoms, and its marks are the means around their 10% and 90% points. Its count includes its share of the bonds, so a formally empty shell has one too.", "Energies are from the valence-band top, and states are counted down to −12 eV, or −17 for Tb 5d, Te 5s and Te 5p. A shell may have gaps between its marks, so its centre is a mean and needn't be a level. Weight in a distant band can pull a mark far out, and the centre too.", "The shares of the highest filled and the lowest empty state are means over any states that are degenerate with them. Those within 0.3 eV can differ, since a flatter band nearby can outweigh that state.", "The rest of the states lies in shells that aren't named, such as most elements' outer s, or in no orbital, as between the atoms. Most metals' empty p shells aren't projected on, so their neighbours' counts and shares take in part of that weight.", "The d shell of Tb is wide enough to take in part of the neighbours' states, so its weight in the filled states can be too high.", "These states are calculated without spin–orbit coupling, which would split Te 5p.", "The remaining notes are on the crystal's structure and ground state.", "Tb is calculated as trivalent, with its 4f electrons held in the core, so their moment and levels are left out. Its PAW file is pslibrary's, regenerated with an added f projector that was set by agreement with VASP.", "r²SCAN+rVV10 puts Cu's and Ag's filled d levels too high, so such a compound's gap is typically 0.6 to 1.1 eV too narrow, and can close.", "The ground state's values with spin–orbit coupling are our DFT code's without it, plus the changes that VASP finds in r²SCAN, since our DFT code can't add it with our PAW files that hold 4f electrons in the core."], "structure": {"cell": {"a": 7.106, "c": 4.643}, "sites": [["Ag", "2a", 0, 0, 0], ["Tb", "2c", 0, 0.5, 0.1949], ["Te", "4e", 0.2031, 0.7031, 0.7099]], "relaxed_in": "r²SCAN+rVV10", "starting_structure": "a calculated one from the Materials Project"}, "values": {"filled_shells": {"Ag 4d": {"electrons_per_atom": 9.9, "centre_eV": -4.08, "lower_mark_eV": -4.7, "upper_mark_eV": -2.6}, "Tb 5d": {"electrons_per_atom": 2.0, "centre_eV": null, "lower_mark_eV": null, "upper_mark_eV": -1.2}, "Te 5s": {"electrons_per_atom": 1.7, "centre_eV": -11.03, "lower_mark_eV": -11.4, "upper_mark_eV": -9.5}, "Te 5p": {"electrons_per_atom": 4.6, "centre_eV": -2.55, "lower_mark_eV": -4.6, "upper_mark_eV": -0.8}}, "shares_within_0.3_eV_of_the_valence_band_top_percent": {"Te 5p": 83, "Ag 4d": 10, "Tb 5d": 3, "the rest": 4}, "shares_within_0.3_eV_of_the_conduction_band_bottom_percent": {"Tb 5d": 71, "Te 5p": 5, "Ag 4d": 1, "Te 5s": 1, "the rest": 22}, "shares_of_the_highest_filled_state_percent": {"Te 5p": 84, "Ag 4d": 11, "Tb 5d": 1, "the rest": 3}, "shares_of_the_lowest_empty_state_percent": {"Tb 5d": 61, "Te 5p": 4, "Te 5s": 4, "Ag 4d": 1, "the rest": 30}}, "ground_state": {"method": "r²SCAN+rVV10", "program": "our DFT code", "energy_above_hull_meV_per_atom": 0, "magnetic_order_without_4f_moments": "none"}, "notes_on_the_results": {"notes": ["Part of Tb 5d lies far down, among the s bands, which pull its lower mark down to −9.3 eV, and can pull its centre too, which comes out at −3.15 eV, so neither is given as a value."]}, "run_times": {"this_property": ["Our DFT code, r²SCAN+rVV10 single point with density of states (8 atoms, 96 k-points, 768-point k-mesh for the density of states): 25 s on 16 vCPUs (AMD EPYC)."]}}